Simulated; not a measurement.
{"compound": "C8H20O2Si", "formula": "C8H20O2Si", "g_per_mol": 176.3, "smiles": "CC(C)(C)[Si](O)(O)C(C)(C)C", "crystal": "The start is a measured structure (at 143 K, Bats et al., 2002, doi:10.1107/S010827010201034X; COD 2012842). As it's used here, it's in C2/c and is made of molecules, with 8 C8H20O2Si in a primitive cell.", "method": "Plane-wave PAW DFT in VASP 6.6.1, at 520 eV, without spin–orbit coupling. rev-vdW-DF2 relaxed the crystal, with its cell and in its starting symmetry unless a mode at Γ proved clearly unstable, and the free molecule. r²SCAN-D4, r²SCAN+rVV10 and, in all but the dearest crystals, PBE0-D4 are single points on those structures. The compound is taken to stay this crystal and to evaporate whole: melting, other crystal forms, the loss of a ligand and decomposition weren't calculated, so a value doesn't show that it can be sublimed. Each molecule is in a cube that keeps it over 9 Å from its images, with a dipole correction. The crystal's k-mesh is 2×2×1 for its energies, in a primitive cell of 10.4×11.4×20.3 Å, and repeats over at least 10.5 Å for its relaxation. PBE0's exact exchange is cut off at 7 Å in both phases. No larger or smaller molecule was tried in the vapour. Its vibrations weren't calculated, so it has no vapour pressure, and the crystal's stability is untested.", "known_errors": ["In a check against measurements, rev-vdW-DF2 met our marks for enthalpies and temperatures, but missed our mark for changes between like compounds. They're mostly halides, carbonyls, cyclopentadienyls and β-diketonates, with no amide or alkoxide. Some vibrations, single points and gases' shapes were redone after its first scores.", "On 69 measured crystals the enthalpy's mean error was 13% in rev-vdW-DF2, 13% in r²SCAN-D4, 19% in r²SCAN+rVV10 and 11% in PBE0-D4, with biases of +8%, +3%, +17% and +3%. Part of that is the measurements', as two of one compound differ by 13% on average, in the 39 that have several. In rev-vdW-DF2 the change between 92 like pairs was off by 14 kJ/mol (81% of its mean size), with the right sign in 40 of the 53 changes of 10 kJ/mol or more.", "On 29, the kelvins at which a measured pressure is reached were off by 8%, 12%, 8% and 12%, in that order of methods, and the pressures by a mean 1.0, 1.6, 1.0 and 1.7 powers of ten. For the 16 metal-organics, hypothetical packings included, log10 of the calculated pressure over the measured one averaged +1.2, +1.9, +0.1 and +2.4, and 9 M(acac)3's entropies of sublimation were 12 to 20% too high, which r²SCAN+rVV10's high enthalpies offset.", "Hypothetical packings were off by 24% in 25 enthalpies and 15% in 6 temperatures, in rev-vdW-DF2. The worst temperature, ZrBr4's, was off by -44%.", "A second DFT program, our DFT code, repeated 44 early crystals' static energies on the same structures. It differed by a mean 1.5% in r²SCAN+rVV10, but was always lower in rev-vdW-DF2: by 4 to 7% for compounds with carbon, and by up to 18% for halides.", "In small crystals, 680 eV (six tested) or finer grids (five) moved the static energies by 0.6% at most. Another 3 Å on the least vacuum and the mesh's least repeat (eleven) moved them by up to 0.3%, or 2% in SbI3. A larger cell for the vibrations moved six crystals' entropies by up to 1.6%, and their lowest optical modes by up to 7%, but in 39 whose first cell had forces of over 0.04 eV/Å it moved the entropy by up to 6%, and in 17 of those a low mode by 10 to 58%. ", "For a random 30 early molecules of over 35 atoms, a longer search of the gas's shapes, from another seed, gained at most 0.6 kJ/mol (0.3% of the static energy). "], "spin": {"net_unpaired_electrons": "0", "about": "No other spin of the crystal's own molecule was calculated."}, "sublimation": [{"change": "C8H20O2Si, crystal → C8H20O2Si, gas", "static_energy_kJ_per_mol": {"rev-vdW-DF2": 115.2, "r²SCAN-D4": 108.5, "r²SCAN+rVV10": 118.9, "PBE0-D4": 102.6, "range": "16.3 kJ/mol, 15% of their mean size"}, "enthalpy_at_298_K_kJ_per_mol_guessed_as_2RT_less": {"rev-vdW-DF2": 110.2, "r²SCAN-D4": 103.6, "r²SCAN+rVV10": 114.0, "PBE0-D4": 97.6, "range": "16.4 kJ/mol, 15% of their mean size"}}], "parts_of_the_first_static_energy_kJ_per_mol": {"parting_the_rigid_molecules_in_rev-vdW-DF2": 131.3, "their_relaxing_in_the_gas_in_rev-vdW-DF2": -16.1, "the_D4_term_of_r²SCAN-D4": 46.7, "the_D4_term_of_PBE0-D4": 75.1}, "in_rev-vdW-DF2": {"mean_bonds_Å": {"measured": {"Si–O": 1.649, "Si–C": 1.885}, "relaxed_crystal": {"Si–O": 1.672, "Si–C": 1.9}, "gas": {"Si–O": 1.67, "Si–C": 1.902}}, "crystal": {"density_g_per_cm3": 1.13, "short_contacts_between_molecules_Å": {"O···H": 1.65, "Si···H": 2.92, "H···H": 1.98}, "space_group": "C2/c", "hall_symbol": "-C 2yc", "cell_Å_and_degrees": [20.298, 10.372, 20.277, 90.0, 103.838, 90.0], "fractional_sites": "Si 0.7895 0.2602 0.1129; Si 0.8627 0.7551 0.0393; O 0.7851 0.3773 0.0552; O 0.7918 0.1226 0.0708; O 0.8162 0.6270 0.0493; O 0.8105 0.8825 0.0260; C 0.9289 0.2815 0.1370; C 0.8870 0.1568 0.2250; C 0.8766 0.3986 0.2201; C 0.6491 0.2570 0.0762; C 0.7005 0.1502 0.1873; C 0.6984 0.3923 0.1780; C 0.8738 0.2748 0.1778; C 0.7067 0.2655 0.1414; C 0.8256 0.7204 0.8997; C 0.9350 0.6153 0.9576; C 0.9293 0.8560 0.9417; C 0.8869 0.7893 0.1780; C 0.9749 0.6589 0.1396; C 0.9699 0.8993 0.1225; C 0.8908 0.7360 0.9568; C 0.9276 0.7765 0.1230; H 0.8068 0.4635 0.0641; H 0.7623 0.1238 0.0231; H 0.9795 0.2896 0.1722; H 0.9223 0.3656 0.1028; H 0.9289 0.1949 0.1056; H 0.9381 0.1632 0.2597; H 0.8502 0.1494 0.2569; H 0.8850 0.0663 0.1963; H 0.9287 0.4142 0.2515; H 0.8426 0.3939 0.2550; H 0.8626 0.4851 0.1881; H 0.5997 0.2580 0.0903; H 0.6516 0.1676 0.0475; H 0.6498 0.3390 0.0417; H 0.6490 0.1473 0.1965; H 0.7368 0.1565 0.2373; H 0.7090 0.0578 0.1637; H 0.6462 0.3995 0.1852; H 0.7070 0.4776 0.1486; H 0.7333 0.3982 0.2287; H 0.7683 0.6266 0.0203; H 0.8149 0.9610 0.0547; H 0.8397 0.7096 0.8506; H 0.7916 0.8045 0.8957; H 0.7965 0.6339 0.9071; H 0.9434 0.5981 0.9064; H 0.9107 0.5282 0.9722; H 0.9853 0.6257 0.9928; H 0.9380 0.8493 0.8900; H 0.9795 0.8654 0.9773; H 0.9006 0.9454 0.9441; H 0.9219 0.8070 0.2280; H 0.8578 0.7013 0.1820; H 0.8506 0.8702 0.1680; H 0.9463 0.5687 0.1395; H 0.5090 0.1694 0.1907; H 0.5071 0.1477 0.1033; H 0.5021 0.4182 0.1739; H 0.9379 0.9853 0.1074; H 0.5039 0.3911 0.0877"}, "gas": {"C8H20O2Si": {"search": "The learned potential OrbMol-v2 relaxed 24 shaken starts, with any groups turned, and no other isomer tried. DFT relaxed the shape that it has in the crystal's start, and the potential's lowest. They ended within 0.3 kJ/mol.", "dipole_D": 0.48, "structure_Å": "Si -0.045 0.354 -0.432; O 0.692 1.851 -0.512; O -0.936 0.055 -1.813; C 2.218 -0.740 -1.628; C 0.592 -2.407 -0.720; C 2.052 -1.088 0.846; C -2.316 1.509 0.691; C -1.809 -0.814 1.475; C -0.428 1.125 2.283; C 1.249 -1.039 -0.465; C -1.185 0.535 1.080; H 1.291 2.016 -1.258; H -1.637 0.688 -2.039; H 2.961 -1.554 -1.712; H 2.782 0.194 -1.466; H 1.691 -0.669 -2.593; H 1.373 -3.187 -0.788; H -0.092 -2.697 0.092; H 0.022 -2.412 -1.661; H 2.864 -1.833 0.759; H 1.425 -1.386 1.701; H 2.515 -0.117 1.085; H -2.976 1.678 1.561; H -2.948 1.105 -0.118; H -1.923 2.488 0.374; H -2.335 -1.290 0.631; H -2.545 -0.663 2.286; H -1.053 -1.524 1.848; H -1.127 1.269 3.128; H 0.018 2.101 2.040; H 0.378 0.462 2.633"}}}, "run_times": ["r²SCAN single point on a molecule, to choose its spin, in VASP (31 atoms): 39 s on 16 vCPUs (AMD EPYC).", "rev-vdW-DF2 relaxation of a crystal and its cell in VASP (248 atoms): 1,977 s on 32 vCPUs (AMD EPYC).", "single points on a crystal, up to r²SCAN+rVV10, in VASP (248 atoms): 2,562 s on 32 vCPUs (AMD EPYC).", "single points on a crystal, up to PBE0, in VASP (248 atoms): 16,577 s on 32 vCPUs (AMD EPYC).", "rev-vdW-DF2 single point on a molecule in its crystal's shape, in VASP, 2 runs (31 atoms): 59 to 91 s each on 16 vCPUs (AMD EPYC, Intel Xeon).", "a search of a molecule's shapes, with the learned potential OrbMol-v2 (31 atoms): 73 s on 8 vCPUs (AMD EPYC).", "rev-vdW-DF2 relaxation of a molecule in VASP, 2 runs (31 atoms): 213 to 279 s each on 16 vCPUs (AMD EPYC).", "single points on a molecule, up to r²SCAN+rVV10, in VASP (31 atoms): 199 s on 16 vCPUs (AMD EPYC).", "single points on a molecule, up to PBE0, in VASP (31 atoms): 91 s on 16 vCPUs (AMD EPYC)."]}